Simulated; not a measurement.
{"formula": "BaHgPuTe3", "space_group": "P2_1/m", "property": "orbital make-up of the electronic states", "method": {"name": "r²SCAN+rVV10, with Löwdin's projections of the states", "program": "our DFT code", "known_error": "In our tests on 61 crystals, our DFT code and VASP agreed within 0.05 eV on a centre and 1 point on a share nine times in ten, but another choice of orbitals often changes a share by 10 to 60% of itself, and typically moves a centre by 0.1 eV, or by 0.3 for an early metal's d and 0.7 for a metal's p."}, "notes": ["Our DFT code projects the states on free atoms' orbitals, made orthogonal by Löwdin's method, and our own script averages over energy, so counts and shares are approximate.", "A shell's centre is the mean energy of the middle 80% of its filled states, over all its element's atoms, and its marks are the means around their 10% and 90% points. Its count includes its share of the bonds, so a formally empty shell has one too.", "Energies are from the Fermi level, and states are counted down to −12 eV, or −17 for Ba 5p, Hg 5d, Pu 6d, Te 5s and Te 5p. A shell may have gaps between its marks, so its centre is a mean and needn't be a level. Weight in a distant band can pull a mark far out, and the centre too.", "In reality the 5f states of Pu are much changed by spin–orbit coupling and by correlation, which are left out, so their figures are only a rough guide.", "Densities of states are of both spins, and are converged to about 5%, except beside narrow peaks and in dips. Those at the Fermi level are averaged over about 0.1 eV, so beside a steep edge they take in its tail.", "The rest of the states lies in shells that aren't named, such as most elements' outer s, or in no orbital, as between the atoms. Most metals' empty p shells aren't projected on, so their neighbours' counts and shares take in part of that weight.", "The empty d shell of Ba is projected on for the shares, and not for the counts.", "The d shells of Ba and Pu are wide enough to take in part of the neighbours' states, so their weight in the filled states and at the Fermi level can be too high.", "These states are calculated without spin–orbit coupling, which would split Ba 5p, Hg 5d and Te 5p.", "The remaining notes are on the crystal's structure and ground state.", "A partly filled 5f shell has several states in r²SCAN, and a calculation can end in one that is up to 0.1 eV per atom above the lowest, with another gap and another ranking of the magnetic orders. In our tests, r²SCAN's volumes for metals with moments on plutonium ran from 6% too small to 10% too large.", "The ground state's moments on plutonium are the spins alone, without the orbital moments that spin–orbit coupling brings. The real moments on plutonium, and their order, may be quite different, and in many such metals they vanish.", "DFT can miss strong correlation in the 5f bands of plutonium, so the real states at the Fermi level may be quite different.", "r²SCAN+rVV10 can give a metal moments that are too large, or that the real one lacks, and can choose the wrong order."], "caution": "The crystal's structure or ground state is in some doubt; see the notes after the results.", "structure": {"cell": {"a": 9.038, "b": 4.567, "c": 10.317, "beta": 108.54}, "sites": [["Ba", "2e", 0.225, 0.25, 0.2519], ["Hg", "2e", 0.106, 0.25, 0.5496], ["Pu", "2e", 0.6855, 0.25, 0.1772], ["Te", "2e", 0.0859, 0.25, 0.8472], ["Te", "2e", 0.5608, 0.25, 0.8585], ["Te", "2e", 0.6552, 0.25, 0.4715]], "relaxed_in": "r²SCAN+rVV10", "starting_structure": "a calculated one from the Alexandria database"}, "values": {"filled_shells": {"Ba 5p": {"electrons_per_atom": 6.0, "centre_eV": -13.52, "lower_mark_eV": -13.7, "upper_mark_eV": -12.9}, "Hg 5d": {"electrons_per_atom": 9.9, "centre_eV": -7.13, "lower_mark_eV": -7.7, "upper_mark_eV": -6.6}, "Pu 6d": {"electrons_per_atom": 2.3, "centre_eV": null, "lower_mark_eV": null, "upper_mark_eV": -1.5}, "Pu 5f": {"electrons_per_atom": 5.4, "centre_eV": -1.06, "lower_mark_eV": -2.0, "upper_mark_eV": -0.5}, "Te 5s": {"electrons_per_atom": 1.7, "centre_eV": -10.76, "lower_mark_eV": -11.3, "upper_mark_eV": -9.4}, "Te 5p": {"electrons_per_atom": 4.7, "centre_eV": -2.29, "lower_mark_eV": -3.8, "upper_mark_eV": -1.0}}, "states_at_the_fermi_level_per_eV_per_atom": 0.2, "mean_states_per_eV_per_atom_in_ranges_from_the_fermi_level": {"−1.5 to 0 eV": 0.84, "−0.3 to 0 eV": 0.21, "0 to 0.3 eV": 0.31, "0 to 1.5 eV": 0.36}, "shares_at_the_fermi_level_percent": {"Te 5p": 52, "Pu 5f": 16, "Ba 5d": 5, "Pu 6d": 4, "Hg 5d": 1, "Te 5s": 1, "the rest": 21}, "states_at_the_fermi_level_per_eV_per_atom_of_its_element": {"Ba 5d": 0.066, "Hg 5d": 0.014, "Pu 6d": 0.049, "Pu 5f": 0.2, "Te 5s": 0.002, "Te 5p": 0.21}}, "ground_state": {"method": "r²SCAN+rVV10", "program": "our DFT code", "energy_above_hull_meV_per_atom": 51, "magnetic_order": "antiferromagnetic", "kind_of_order_is_decided_in_this_method": false}, "notes_on_the_results": {"notes": ["Part of Pu 6d lies far down, among the s bands, which pull its lower mark down to −10.8 eV, and can pull its centre too, which comes out at −3.98 eV, so neither is given as a value.", "Within 1.5 eV of the Fermi level the density of states, per eV and atom and averaged over about 0.1 eV, is highest (1.39) at −0.55 eV. Within 1.5 eV of the Fermi level it is lowest (0.062) at +1.15 eV.", "The remaining notes are on the crystal's structure and ground state.", "The magnetic order is undecided, since the lowest states are too close to rank with confidence.", "Spin–orbit coupling takes the ground state's density of states at the Fermi level from 0.20 to 0.27 per eV per atom."]}, "run_times": {"this_property": ["Our DFT code, r²SCAN+rVV10 single point with density of states, with its SCF unconverged, 2 runs (24 atoms, 96 k-points, 450-point k-mesh for the density of states, spin-polarised): 12 to 13 min each on 16 vCPUs (Intel Xeon).", "Our DFT code, r²SCAN+rVV10 single point with density of states, 2 runs (24 atoms, 96 k-points, 450-point k-mesh for the density of states, spin-polarised): 18 to 25 min each on 32 vCPUs (Intel Xeon).", "Together these used 29 vCPU-hours.", "Of these, the runs added for the analysis of the shells (methods run: r²SCAN+rVV10) used 13 vCPU-hours.", "Of these, the runs added for the analysis of the Fermi level (methods run: r²SCAN+rVV10) used 16 vCPU-hours.", "A calculation may also rest on runs that weren't added for it."]}}